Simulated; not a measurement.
{"formula": "AcInO3", "space_group": "Pnma", "property": "band gap", "method": {"name": "HSE06, without phonons or spin–orbit coupling, but for the values that name the coupling", "program": "dft", "known_error": "In our tests on 31 oxides and halides of Zn, Cd, Ga, In, Ge, Sn or Sb, HSE06's gap was nearly always narrower than the measured one, by 0.55 eV on average."}, "notes": ["The change that spin–orbit coupling makes to the gap is from HSE06 made self-consistent with it."], "structure": {"cell": {"a": 5.998, "b": 8.363, "c": 5.875}, "sites": [["In", "4a", 0, 0, 0], ["Ac", "4c", 0.0446, 0.25, 0.4888], ["O", "4c", 0.468, 0.25, 0.594], ["O", "8d", 0.2061, 0.5506, 0.7051]], "relaxed_in": "r²SCAN", "starting_structure": "a calculated one from the Open Quantum Materials Database"}, "values": {"band_gap_eV": 3.92, "gap_type": "direct", "valence_top_at": "Γ", "conduction_bottom_at": "Γ", "least_direct_gap_eV": 3.92, "band_gap_with_spin_orbit_eV": 3.92, "least_direct_gap_with_spin_orbit_eV": 3.92}, "ground_state": {"method": "r²SCAN", "program": "dft", "energy_above_hull_meV_per_atom": 0, "band_gap_eV": 3.14, "band_gap_with_spin_orbit_eV": 3.14, "magnetic_order": "none"}, "run_times": {"this_property": ["HSE06 single point with band energies (20 atoms, 24 k-points, bands at 4 k-points): 35 s on 32 vCPUs (Intel Xeon).", "HSE06 single point (20 atoms, 18 k-points): 24 s on 16 vCPUs (Intel Xeon).", "HSE06+SOC single point (20 atoms, 18 k-points): 9.2 min on 32 vCPUs (Intel Xeon).", "Together these used 5.3 vCPU-hours."]}}